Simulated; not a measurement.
{"material": "amorphous SiO₂/largely crystalline HfO₂ with an oxide layer of 75% Ca and 25% La", "family": "dipole layers between amorphous silica and largely crystalline hafnia", "design": {"dopant": "La", "codopant": "Ca", "share": 75}, "added_cations_1e14_per_cm2": {"Ca": 5.44, "La": 1.81}, "method": "Learned potentials made this structure. NEP89 quenched the two films, and PET-MAD relaxed them, and then, with every mass set to 25 u, melted the middle of the stack at 5000 K, held it at 3200 K for 4.5 ps, cooled it to 1400 K in 9 ps and then to 100 K, and relaxed it. r²SCAN at 500 eV (PAW, Γ point, dipole correction) then relaxed it for up to 12 steps, towards 0.12 eV/Å. Atoms tagged 0 stayed where the potentials put them, and those tagged 2 moved as one body. The undoped stacks' and crystalline oxides' values were calculated beforehand in the DFT code, with the same PAW files. A threshold shift is the vacuum step of a blank, which is the same stack with a layer of HfO₂, less this stack's.", "check_against_measurements": "This method missed its check: for six elements, differences between mean shifts were 0.32 V off, where 0.25 was allowed and predicting no change gives 0.44. That supports a large change's direction, and not its size. The other quantities are unchecked. No measured shift was compared for Ca.", "limits": "There is no silicon channel, gate metal or fixed charge, and the layer was put at the interface by hand. The potentials have no explicit long-range electrostatics. PET-MAD's energies favour large dipoles more than r²SCAN's do, so it probably exaggerates differences between layers. The slab's free faces can set its gap. The melt's height is fixed by an assumed volume for each oxide, which the added thickness mostly repeats.", "note": "This is one small glass. Its step scatters from glass to glass by 0.6 to 1.2 V, depending on the layer, so only the mean of many is a prediction. A state's shares are as the DFT code divides it among the atoms, and another division would give other shares.", "zero_of_the_shifts": "The blank only adds HfO₂ to HfO₂, which should shift nothing, yet its vacuum step lies 0.26 ± 0.05 V from that of the stack with no layer, for an unknown cause. So the zero of these shifts is unsure by about that much, and those from the blank were mostly more negative than the measured ones.", "threshold_shift_of_all_cells_V": {"mean": -0.811, "standard_error": 0.077, "cells": 128, "mean_from_the_stack_with_no_layer": -0.547}, "r2SCAN": {"vacuum_step_hafnia_less_silica_eV": -0.804, "slab_gap_eV": 3.877, "highest_filled_state_shares": {"O": 0.95, "Si": 0.01, "Hf": 0.02, "Ca": 0.02, "La": 0.0}, "lowest_empty_state_shares": {"O": 0.4, "Si": 0.0, "Hf": 0.46, "Ca": 0.0, "La": 0.13}, "threshold_shift_V": -0.61, "largest_force_left_eV_per_angstrom": 0.095, "dopants": {"Ca": {"effective_coordination_number": 4.93, "oxygen_bond_angstrom": 2.366, "share_of_its_oxygens_on_Si": 0.83, "share_of_its_oxygens_on_Hf": 0.33}, "La": {"effective_coordination_number": 5.37, "oxygen_bond_angstrom": 2.427, "share_of_its_oxygens_on_Si": 0.08, "share_of_its_oxygens_on_Hf": 1.0}}, "Si_O_Si_bridges": 40, "oxygens_on_one_Si": 16, "O_O_bonds": 0}, "structure_from_the_learned_potentials": {"cell_angstrom": [10.5, 10.5, 29.0], "elements": "O O O O O Si Si O Si Si Si O Si Si O O O Si O Si Si O O Si Si Si O O O O O Si O O O O O O O O Si O O O Si O O O O O O O O Si O O O Si Si O Si Si Si O Si O Si O O O O O Hf O O O Hf O Hf O O O O O O O Hf O O O Hf Hf O O O O Hf O O O O O O Hf Hf O Hf O Hf O O Hf O O Hf Hf O O Hf O Hf O Hf O Hf O Hf O O Hf O Hf O O Hf O O O O O O O Hf Hf Ca O O O Ca La O O O O Ca Ca La Ca O Ca O", "tags": "10101100000011110010110100110001001100111010000101011100101101001011011021122222121211221221222121211111111222211122211221121112221212122121121111111111111111111", "positions_angstrom": [[10.029, 7.555, 11.199], [6.463, 9.793, 5.341], [6.85, 7.903, 12.218], [7.145, 3.904, 5.722], [6.732, 3.985, 12.952], [9.329, 0.769, 9.085], [5.062, 9.721, 6.179], [4.737, 3.018, 6.265], [2.286, 0.317, 6.258], [1.471, 7.931, 7.527], [6.609, 5.971, 8.614], [3.157, 4.156, 7.995], [0.802, 3.616, 13.994], [3.561, 6.242, 11.292], [1.164, 8.091, 9.108], [1.981, 4.312, 14.883], [5.326, 6.929, 8.239], [5.747, 4.28, 6.456], [1.528, 8.734, 13.899], [3.699, 2.698, 7.454], [0.298, 8.659, 10.377], [4.971, 3.04, 11.151], [3.79, 0.089, 5.622], [5.195, 3.877, 12.57], [8.681, 3.822, 6.289], [6.807, 9.943, 8.608], [9.949, 10.024, 9.917], [4.513, 7.39, 10.696], [4.597, 8.189, 6.069], [6.177, 4.528, 8.007], [0.676, 4.201, 8.633], [4.018, 2.143, 10.234], [8.748, 3.639, 7.909], [8.982, 10.395, 5.402], [2.564, 5.429, 10.236], [6.779, 6.276, 10.198], [1.889, 9.407, 6.97], [8.011, 6.479, 7.893], [9.838, 2.146, 9.814], [7.69, 0.716, 9.136], [2.167, 4.194, 9.251], [4.516, 2.015, 8.673], [4.468, 5.304, 12.192], [9.978, 0.842, 7.618], [9.97, 1.032, 6.002], [5.452, 10.163, 7.718], [8.366, 7.775, 5.579], [2.485, 2.795, 10.062], [2.732, 6.909, 7.275], [1.484, 9.359, 11.304], [0.962, 0.732, 5.394], [2.618, 0.722, 13.385], [3.716, 0.76, 11.011], [2.26, 8.558, 12.495], [9.45, 2.54, 5.642], [2.49, 1.681, 7.132], [3.78, 9.092, 12.552], [7.912, 9.303, 5.92], [3.972, 0.211, 12.572], [6.468, 9.021, 9.888], [9.066, 6.73, 6.633], [6.128, 7.704, 10.815], [4.341, 6.862, 6.93], [4.889, 5.607, 6.025], [7.757, 0.226, 16.143], [9.337, 5.275, 5.952], [9.684, 3.74, 9.253], [5.472, 0.478, 13.054], [0.046, 7.358, 6.964], [1.256, 3.394, 12.449], [9.289, 4.644, 10.475], [7.828, 9.237, 7.553], [9.531, 9.477, 22.119], [4.24, 2.694, 20.014], [6.234, 7.85, 17.426], [0.144, 0.727, 21.84], [6.863, 7.727, 23.21], [5.711, 2.477, 23.649], [4.272, 2.475, 22.13], [2.903, 9.468, 23.592], [9.42, 9.645, 19.911], [0.459, 5.977, 23.655], [0.508, 9.732, 16.116], [5.712, 5.98, 23.649], [5.609, 3.409, 16.305], [9.259, 2.301, 20.044], [6.864, 4.228, 23.215], [2.902, 5.972, 23.603], [4.26, 1.012, 18.071], [0.145, 4.225, 21.843], [9.529, 2.477, 22.122], [2.792, 7.636, 19.482], [2.866, 0.725, 21.644], [5.392, 4.225, 21.834], [2.903, 2.468, 23.608], [3.848, 9.456, 19.965], [9.53, 5.977, 22.118], [8.649, 0.148, 17.53], [0.46, 2.474, 23.659], [0.605, 6.173, 16.394], [4.034, 6.24, 15.437], [10.008, 0.203, 12.991], [6.555, 9.698, 19.431], [5.372, 3.12, 18.239], [10.419, 9.519, 18.029], [8.063, 9.373, 15.206], [7.704, 7.615, 16.134], [5.393, 7.723, 21.824], [4.274, 5.973, 22.129], [2.869, 7.713, 21.644], [8.15, 2.481, 23.587], [10.358, 6.096, 18.145], [6.468, 4.73, 18.957], [4.048, 6.099, 19.982], [1.612, 7.722, 23.229], [1.61, 4.222, 23.235], [8.119, 4.227, 21.63], [1.384, 0.06, 18.687], [8.29, 3.942, 19.381], [8.119, 0.731, 21.63], [6.86, 0.728, 23.213], [9.062, 5.855, 19.933], [2.817, 1.019, 19.523], [8.151, 9.478, 23.58], [2.729, 4.247, 19.543], [9.218, 4.417, 17.698], [8.042, 0.598, 19.55], [2.867, 4.215, 21.651], [0.461, 9.475, 23.657], [4.276, 9.473, 22.121], [0.454, 2.217, 14.784], [1.612, 0.723, 23.231], [3.565, 4.132, 17.707], [0.147, 7.728, 21.835], [3.815, 4.388, 15.585], [5.712, 9.477, 23.643], [8.151, 5.981, 23.582], [1.672, 2.634, 19.491], [8.121, 7.725, 21.628], [7.085, 2.204, 18.73], [1.477, 5.756, 19.376], [5.39, 0.727, 21.828], [0.797, 0.269, 14.408], [5.102, 9.631, 18.044], [7.944, 5.772, 12.585], [4.384, 3.318, 13.858], [7.901, 1.537, 15.249], [3.617, 8.247, 17.753], [0.442, 5.482, 11.775], [7.001, 7.165, 19.535], [1.013, 7.921, 18.478], [9.983, 4.602, 13.824], [6.171, 0.033, 16.523], [2.373, 6.945, 12.181], [7.788, 9.958, 12.91], [8.479, 3.911, 15.418], [2.204, 7.528, 15.856], [1.011, 1.408, 11.495], [8.964, 7.608, 17.696], [5.66, 1.723, 14.863], [7.767, 6.102, 15.004]]}, "structure_after_r2SCAN": {"cell_angstrom": [10.5, 10.5, 29.0], "elements": "O O O O O Si Si O Si Si Si O Si Si O O O Si O Si Si O O Si Si Si O O O O O Si O O O O O O O O Si O O O Si O O O O O O O O Si O O O Si Si O Si Si Si O Si O Si O O O O O Hf O O O Hf O Hf O O O O O O O Hf O O O Hf Hf O O O O Hf O O O O O O Hf Hf O Hf O Hf O O Hf O O Hf Hf O O Hf O Hf O Hf O Hf O Hf O O Hf O Hf O O Hf O O O O O O O Hf Hf Ca O O O Ca La O O O O Ca Ca La Ca O Ca O", "tags": "10101100000011110010110100110001001100111010000101011100101101001011011021122222121211221221222121211111111222211122211221121112221212122121121111111111111111111", "positions_angstrom": [[9.951, 7.632, 11.138], [6.463, 9.793, 5.341], [6.717, 7.949, 12.227], [7.145, 3.904, 5.722], [6.508, 3.994, 13.079], [9.294, 0.813, 9.067], [5.062, 9.721, 6.179], [4.737, 3.018, 6.265], [2.286, 0.317, 6.258], [1.471, 7.931, 7.527], [6.609, 5.971, 8.614], [3.157, 4.156, 7.995], [0.497, 3.724, 13.854], [3.487, 6.37, 11.222], [1.156, 8.119, 9.102], [1.615, 4.503, 14.747], [5.326, 6.929, 8.239], [5.747, 4.28, 6.456], [1.314, 8.83, 13.837], [3.699, 2.698, 7.454], [0.254, 8.718, 10.336], [4.9, 3.105, 11.126], [3.79, 0.089, 5.622], [5.014, 3.985, 12.525], [8.681, 3.822, 6.289], [6.807, 9.943, 8.608], [9.909, 10.063, 9.872], [4.426, 7.534, 10.623], [4.597, 8.189, 6.069], [6.177, 4.528, 8.007], [0.676, 4.201, 8.633], [3.98, 2.164, 10.221], [8.748, 3.639, 7.909], [8.982, 10.395, 5.402], [2.534, 5.499, 10.183], [6.716, 6.31, 10.201], [1.889, 9.407, 6.97], [8.011, 6.479, 7.893], [9.806, 2.18, 9.803], [7.658, 0.752, 9.096], [2.162, 4.225, 9.244], [4.516, 2.015, 8.673], [4.48, 5.459, 12.063], [9.978, 0.842, 7.618], [9.97, 1.032, 6.002], [5.452, 10.163, 7.718], [8.366, 7.775, 5.579], [2.46, 2.831, 10.058], [2.732, 6.909, 7.275], [1.423, 9.429, 11.267], [0.962, 0.732, 5.394], [2.445, 0.818, 13.326], [3.647, 0.784, 10.985], [2.145, 8.629, 12.492], [9.45, 2.54, 5.642], [2.49, 1.681, 7.132], [3.657, 9.166, 12.613], [7.912, 9.303, 5.92], [3.825, 0.286, 12.575], [6.483, 9.05, 9.898], [9.066, 6.73, 6.633], [6.056, 7.742, 10.799], [4.341, 6.862, 6.93], [4.889, 5.607, 6.025], [7.369, 0.441, 16.043], [9.337, 5.275, 5.952], [9.673, 3.767, 9.242], [5.316, 0.598, 13.046], [0.046, 7.358, 6.964], [1.008, 3.492, 12.33], [9.209, 4.708, 10.399], [7.828, 9.237, 7.553], [9.002, 9.748, 21.987], [3.735, 2.959, 19.885], [5.772, 8.104, 17.282], [-0.386, 0.998, 21.708], [6.333, 7.997, 23.078], [5.182, 2.748, 23.517], [3.742, 2.746, 21.998], [2.374, 9.739, 23.46], [8.933, 9.877, 19.791], [-0.07, 6.248, 23.523], [0.108, 9.906, 16.017], [5.182, 6.251, 23.517], [5.187, 3.639, 16.205], [8.762, 2.558, 19.92], [6.334, 4.498, 23.083], [2.372, 6.242, 23.471], [3.763, 1.258, 17.921], [-0.385, 4.496, 21.711], [8.999, 2.748, 21.99], [2.304, 7.925, 19.354], [2.337, 0.996, 21.512], [4.862, 4.496, 21.701], [2.373, 2.738, 23.476], [3.398, 9.714, 19.837], [9.0, 6.248, 21.986], [8.237, 0.383, 17.434], [-0.07, 2.745, 23.527], [0.084, 6.241, 16.28], [3.633, 6.444, 15.294], [9.8, 0.272, 12.896], [6.078, 9.963, 19.285], [4.884, 3.367, 18.126], [9.954, 9.704, 17.924], [7.669, 9.578, 15.121], [7.248, 7.812, 16.008], [4.864, 7.994, 21.692], [3.745, 6.244, 21.997], [2.34, 7.984, 21.512], [7.621, 2.752, 23.455], [9.856, 6.295, 18.04], [5.946, 4.982, 18.842], [3.541, 6.388, 19.842], [1.082, 7.993, 23.096], [1.08, 4.493, 23.103], [7.59, 4.498, 21.498], [0.928, 0.159, 18.689], [7.759, 4.184, 19.28], [7.59, 1.002, 21.498], [6.331, 0.998, 23.081], [8.529, 6.111, 19.798], [2.332, 1.266, 19.385], [7.621, 9.748, 23.448], [2.228, 4.5, 19.392], [8.72, 4.609, 17.618], [7.575, 0.848, 19.424], [2.337, 4.486, 21.519], [-0.069, 9.746, 23.524], [3.747, 9.744, 21.989], [0.204, 2.322, 14.645], [1.082, 0.994, 23.099], [3.1, 4.408, 17.561], [-0.382, 7.998, 21.702], [3.443, 4.591, 15.454], [5.182, 9.748, 23.51], [7.622, 6.252, 23.45], [1.196, 2.873, 19.252], [7.592, 7.996, 21.495], [6.585, 2.445, 18.628], [0.955, 5.987, 19.292], [4.86, 0.998, 21.696], [0.549, 0.37, 14.324], [4.644, 9.904, 17.896], [7.745, 5.804, 12.64], [4.025, 3.513, 13.713], [7.625, 1.747, 15.171], [3.157, 8.505, 17.63], [0.304, 5.603, 11.676], [6.471, 7.406, 19.406], [0.565, 8.083, 18.241], [9.67, 4.691, 13.655], [5.773, 0.319, 16.402], [2.286, 7.027, 12.127], [7.565, 10.075, 12.835], [8.235, 4.084, 15.378], [1.731, 7.617, 15.834], [0.945, 1.474, 11.445], [8.501, 7.841, 17.556], [5.449, 2.038, 14.715], [7.447, 6.251, 14.956]]}, "run_times": ["melt and quench of 2 cells with the learned potential PET-MAD, 64 runs (161 atoms): 1,942 to 5,912 s each on 4 vCPUs (AMD EPYC, Intel Xeon).", "r²SCAN relaxation, 128 runs (161 atoms): 113 to 760 s each on 16 vCPUs (AMD EPYC, Intel Xeon).", "HSE06 single point, 4 runs (161 atoms): 579 to 783 s each on 16 vCPUs (AMD EPYC, Intel Xeon)."]}